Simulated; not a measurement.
{"formula": "AgVO3", "space_group": "C2/c", "property": "quasiparticle band gap", "method": {"name": "G₀W₀ from r²SCAN with the DFT code's correction for the incomplete basis, without phonons or spin–orbit coupling, but for the values that name the coupling", "program": "The DFT code, with the basis correction from", "known_error": "In our tests on 28 compounds of Ti, V or Cr, G₀W₀ from r²SCAN with the basis correction and the self-energy's diagonal alone missed 9 measured band gaps by 0.3 eV on average (by 6% in the median) and by 0.9 at worst, and was too wide in 7 and too narrow in 2. It lay from 0.27 eV below to 2.61 eV above the 19 measured optical gaps, which excitons can lower, and differed from them by 32% in the median. Spin–orbit coupling was included in 24 of those tests."}, "notes": ["For the gap with spin–orbit coupling, each band edge is moved as the coupling moves it in r²SCAN.", "Excitons absorb light below this gap: by some tens of meV in a covalent semiconductor, by up to several tenths of an eV in an oxide, and by 1 to 4 eV where molecular ions or separate groups, such as NO₂⁻ or VO₄³⁻, hold them.", "Coordinates of k are in the reciprocal axes of the conventional cell."], "caution": "The crystal's structure or ground state is in some doubt; see the notes after the results.", "values": {"band_gap_eV": 3.47, "gap_type": "indirect", "valence_top_at": "Γ", "conduction_bottom_at": "near k = (1.13, 0, −0.32)", "least_direct_gap_eV": 3.69, "least_direct_gap_at": "Γ", "numerical_error_eV": 0.25, "quasiparticle_weight_at_valence_top": 0.72, "quasiparticle_weight_at_conduction_bottom": 0.71, "gap_between_the_same_states_in_r²SCAN_eV": 2.0, "gap_between_the_same_states_with_bare_exchange_eV": 13.8, "band_gap_with_spin_orbit_eV": 3.43, "least_direct_gap_with_spin_orbit_eV": 3.65}, "structure": {"cell": {"a": 10.722, "b": 9.977, "c": 5.771, "beta": 110.77}, "sites": [["Ag", "4e", 0, 0.0881, 0.25], ["Ag", "4e", 0, 0.759, 0.25], ["V", "8f", 0.1849, 0.4167, 0.2339], ["O", "8f", 0.1305, 0.2628, 0.1414], ["O", "8f", 0.1492, 0.0815, 0.6573], ["O", "8f", 0.1313, 0.4674, 0.48]], "relaxed_in": "r²SCAN", "starting_structure": "a measured one from the Crystallography Open Database"}, "ground_state": {"method": "r²SCAN", "program": "dft", "energy_above_hull_meV_per_atom": 5, "band_gap_eV": 2.0, "magnetic_order": "none"}, "notes_on_the_results": {"notes": ["On 24 k-points, with the screening and the empty bands cut off at 100 eV, G₀W₀'s gap is an unconverged 3.53 eV between the final edge states. Extrapolating the mesh, from 12 and 24 points, changes that by −0.02 eV. The DFT code's own correction for the incomplete basis, taken from two further runs on that finer mesh, one without it and one with it and with the program's own choice of bands and screening cutoff, changes it by −0.05 eV. An edge lies between the mesh's points, where the correction is interpolated. The numerical error is about ±0.25 eV, mostly from the basis. The basis's share of that error isn't measured for this crystal, but is taken as 40% of the correction, and at least 0.25 eV.", "The compact d levels of Ag and V converge very slowly with the basis in GW, so where they form a band edge, the gap rests on the DFT code's correction for that basis, and may be off by a few tenths of an eV. Its accuracy isn't established for V, where the error may be larger.", "As is usual, this G₀W₀ takes only the self-energy's diagonal, and linearises the quasiparticle equation. The weights Z are from the runs without the basis correction.", "The DFT code gives the quasiparticle levels and their correction for the basis, and our own scripts extrapolate them in k-points and interpolate them onto a denser mesh of k-points.", "The remaining notes are on the crystal's structure and ground state.", "The crystal's relaxation moved far from the starting structure.", "The crystal lies 5 meV per atom above another structure of this formula, one from the Materials Project in space group Cm."]}, "run_times": {"this_property": ["G₀W₀@r²SCAN quasiparticle energies with their ground state (20 atoms, 12 k-points, 755 bands, 100 eV screening cutoff): 33 s on 4 vCPUs (AMD EPYC).", "G₀W₀@r²SCAN quasiparticle energies with their ground state (20 atoms, 24 k-points, 755 bands, 100 eV screening cutoff): 27 s on 16 vCPUs (AMD EPYC).", "r²SCAN single point with band energies, 2 runs (20 atoms, 36 k-points): 11 s (bands at 3 k-points) and 13 s (bands at 9 k-points) on 4 vCPUs (AMD EPYC).", "G₀W₀@r²SCAN quasiparticle energies without the basis correction, with their ground state (20 atoms, 24 k-points, 755 bands, 100 eV screening cutoff): 4.0 min on 4 vCPUs (Intel Xeon).", "G₀W₀@r²SCAN quasiparticle energies with the basis correction, with their ground state (20 atoms, 24 k-points, 498 bands, 101 eV screening cutoff): 4.3 min on 4 vCPUs (Intel Xeon).", "r²SCAN+SOC single point with band energies (20 atoms, 36 k-points, with a search for the band edges over many further k-points): 22 s on 16 vCPUs (AMD EPYC).", "Together these used 50 vCPU-minutes."]}}